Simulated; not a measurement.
{"formula": "Al(TeO3)F", "space_group": "P2_1/c", "property": "Seebeck coefficient against doping and temperature", "of": {"carriers": "electrons"}, "method": {"name": "Boltzmann equation at a constant relaxation time, on HSE06's bands with spin–orbit coupling, as our own script fitted them to its levels and r²SCAN's", "program": "The DFT code and BoltzTraP2 26.3.1", "known_error": "In our only tests with gaps over 1 eV in r²SCAN, on three oxides and TiCoSb, whose gaps reach 2.2 eV, it fell short of all 14 measured coefficients, typically by a third. Our checks add no k-points between the lines that a note describes, so a value can occasionally be off by several times what they show, above all where many bands cross near an edge, as in a supercell."}, "notes": ["Each mass is that of one parabolic band with as many electrons and the same conductivity or Seebeck coefficient.", "The values without an axis are for grains of all orientations side by side. In so low a symmetry the axes are the conductivity's principal ones, which are found anew at each doping and temperature.", "While one sign of carrier conducts, the coefficient depends on how the relaxation time changes with energy, and not on its length. The second set of values has scattering in proportion to the density of states, which in doped crystals missed measurements by more, nearly always falling short, and sometimes had the wrong sign.", "Doping only moves the Fermi level in the static crystal's bands, which is crude at 10²¹ per cm³. Phonon drag and polarons are left out, and whether the crystal can be so doped or so heated isn't calculated.", "The remaining notes are on the crystal's structure and ground state.", "The gap in r²SCAN is typically 20 to 30% too narrow, by our tests.", "With spin–orbit coupling a gap in r²SCAN is usually too narrow, so it needn't be nearer the real one than the gap without."], "caution": "Some of these results are doubtful; see the notes after them.", "structure": {"cell": {"a": 5.051, "b": 4.874, "c": 12.365, "beta": 106.39}, "sites": [["Al", "4e", 0.1043, 0.2466, 0.0669], ["Te", "4e", 0.3225, 0.1925, 0.8316], ["O", "4e", 0.0752, 0.0758, 0.696], ["O", "4e", 0.1102, 0.0627, 0.9296], ["O", "4e", 0.4507, 0.1245, 0.1504], ["F", "4e", 0.226, 0.5596, 0.0105]], "relaxed_in": "r²SCAN", "starting_structure": "a guess, made by putting other elements into another crystal's structure, and relaxing or resizing it with learned potentials"}, "values": {"net_doping_per_cm3": [1e+18, 1e+19, 1e+20, 1e+21], "seebeck_coefficient_microvolt_per_K": {"300 K": [-651, -454, -262, -109], "600 K": [-743, -545, -348, -159], "900 K": [-784, -586, -388, -192]}, "seebeck_coefficient_with_scattering_by_density_of_states_microvolt_per_K": {"300 K": [-592, -394, -203, -65], "600 K": [-691, -493, -298, -128], "900 K": [-748, -550, -353, -169]}, "seebeck_coefficient_by_axis_microvolt_per_K": {"best conducting": {"300 K": [-645, -448, -256, -108], "600 K": [-741, -543, -346, -159], "900 K": [-783, -584, -386, -192]}, "second": {"300 K": [-637, -439, -244, -89], "600 K": [-728, -530, -334, -153], "900 K": [-782, -584, -387, -198]}, "third": {"300 K": [-729, -531, -341, -139], "600 K": [-774, -575, -376, -165], "900 K": [-789, -591, -392, -187]}}, "conductivity_over_relaxation_time_1e18_per_ohm_m_s": {"300 K": [0.012, 0.12, 1.2, 11], "600 K": [0.011, 0.11, 1.1, 10], "900 K": [0.0096, 0.096, 0.95, 9.0]}, "conductivity_over_relaxation_time_by_axis_1e18_per_ohm_m_s": {"best conducting": {"300 K": [0.021, 0.21, 2.1, 19], "600 K": [0.018, 0.18, 1.8, 17], "900 K": [0.016, 0.16, 1.6, 15]}, "second": {"300 K": [0.011, 0.11, 1.1, 8.1], "600 K": [0.0084, 0.084, 0.82, 7.2], "900 K": [0.0072, 0.072, 0.71, 6.6]}, "third": {"300 K": [0.0037, 0.037, 0.39, 6.4], "600 K": [0.0053, 0.053, 0.53, 5.8], "900 K": [0.0051, 0.051, 0.51, 5.0]}}, "fermi_level_above_the_conduction_band_bottom_eV": {"300 K": [-0.13, -0.07, 0.0, 0.09], "600 K": [-0.32, -0.2, -0.08, 0.07], "900 K": [-0.53, -0.35, -0.17, 0.03]}, "conductivity_mass_in_electron_masses": {"300 K": [2.3, 2.4, 2.4, 2.5], "600 K": [2.6, 2.6, 2.7, 2.8], "900 K": [2.9, 2.9, 3.0, 3.1]}, "seebeck_mass_in_electron_masses": {"300 K": [3.4, 3.4, 3.5, 4.0], "600 K": [3.5, 3.5, 3.5, 3.3], "900 K": [3.2, 3.2, 3.1, 3.0]}, "highest_power_factor_over_relaxation_time_1e10_W_per_m_K2_s": {"300 K": 13, "600 K": 25, "900 K": 33}, "doping_at_that_power_factor_per_cm3": {"300 K": 9e+20, "600 K": 9e+20, "900 K": 1e+21}, "seebeck_coefficient_at_that_power_factor_microvolt_per_K": {"300 K": -118, "600 K": -171, "900 K": -192}, "gap_of_these_bands_eV": 5.37}, "ground_state": {"method": "r²SCAN", "program": "dft", "energy_above_hull_meV_per_atom": 0, "magnetic_order": "none"}, "notes_on_the_results": {"notes": ["The bands are r²SCAN's, corrected by a fit to HSE06's own levels at 38 k-points. Near the edges the fit misses a point that is left out of it by about 3 meV, on average.", "The bands have a gap of 5.37 eV, against a gap of 4.50 eV in r²SCAN with spin–orbit coupling.", "Within 0.3 eV of their bottom, the conduction bands have minima at the zone-boundary point k = (0, 0.5, 0.5) (one valley) and at a point near k = (0.21, 0, 0.1) (2 valleys, 0.07 eV higher). Here k is in the reciprocal axes of the conventional cell. Valleys with a barrier of under 15 meV between them count as one. Where two bands cross, the interpolation can make the crossing look like a valley.", "The sums count the calculated bands' states within 1.2 eV of the band edges, with BoltzTraP2's limit on the Fermi function's argument (fd._FD_XMAX) set to 60. For the second set, our script finds the mean squared velocity at each energy in bins of 0.005 meV, on up to eight randomly shifted k-meshes.", "BoltzTraP2 interpolated the bands from 1,987 k-points that symmetry leaves distinct, and misses further points near the edges by about 1 meV. The crystal's lattice planes lie up to 11.9 Å apart, so each k-point near a band edge was put on a line of 16 across the zone, at right angles to those planes. As a check, the sums were repeated with lines of half as many, and with a Fourier series that is smoother from one line to the next, each time with other random shifts. That changes the given tables of Seebeck coefficients and conductivities by 1% or less, with a coefficient's size taken as at least 86 μV/K and at most 500.", "The highest power factor is sought among the dopings of 10¹⁷ to 10²¹ per cm³ that give the coefficient the carriers' own sign, and leave the Fermi level within 0.5 eV of the gap. At 900 K it is still rising at one of those limits."]}, "run_times": {"this_property": ["r²SCAN+SOC single point with band energies, 6 runs (24 atoms, 32 k-points): from 14 s (bands at 8 k-points) to 45 s (bands at 70 k-points) on 16 vCPUs (AMD EPYC), summing to 3.1 min.", "Gaussian-process model of a hybrid's correction to the bands, 3 runs: 1 to 2 s each on 4 vCPUs (AMD EPYC), summing to 5 s.", "HSE06+SOC single point with band energies, 4 runs (24 atoms, 18 k-points, light settings): from 52 s (bands at 6 k-points) to 67 s (bands at 9 k-points) on 32 vCPUs (AMD EPYC), summing to 4.0 min.", "r²SCAN+SOC single point with band energies, 21 runs (24 atoms, 32 k-points): from 46 s (bands at 83 k-points) to 3.7 min (bands at 84 k-points) on 16 vCPUs (Intel Xeon), summing to 36 min.", "BoltzTraP2, band interpolation and Boltzmann transport, 3 runs (24 atoms, 12 bands): from 22 s (999 irreducible k-points) to 54 s (1,987 irreducible k-points) on 4 vCPUs (AMD EPYC), summing to 2.0 min.", "BoltzTraP2, band interpolation and search for valleys (24 atoms, 12 bands, 245 irreducible k-points): 4 s on 4 vCPUs (AMD EPYC).", "Together these used 13 vCPU-hours."]}}